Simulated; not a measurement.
{"formula": "Li3GaRh2O6", "space_group": "C2/m", "property": "electric field gradients and quadrupole couplings", "method": {"name": "r²SCAN", "program": "dft", "known_error": "In our tests on 74 crystals, 83 quadrupole couplings of various elements lay typically 10% from the measured ones, and within 25% four times in five, though small ones can be far off."}, "notes": ["The gradients are for atoms at rest. Vzz is the tensor's principal value of largest size. A coupling is the size of eQVzz/h, for the isotope's tabulated quadrupole moment Q (Stone, IAEA, INDC(NDS)-0833, 2021). A site's number counts its element's sites in the structure's order.", "The remaining notes are on the crystal's structure and ground state.", "In our tests on compounds of Rh, Ir, Pd, Pt or Au with oxygen or a halogen, the gap in r²SCAN was typically 30 to 50% narrower than HSE06's, which may itself be too wide."], "values": {"sites": {"Li1": {"Vzz_1e21_V_per_m2": 0.069, "asymmetry": 0.07, "isotope": "7Li", "quadrupole_coupling_size_MHz": 0.066, "highest_NQR_line_MHz": 0.033}, "Li2": {"Vzz_1e21_V_per_m2": 0.065, "asymmetry": 0.04, "isotope": "7Li", "quadrupole_coupling_size_MHz": 0.063, "highest_NQR_line_MHz": 0.031}, "Ga": {"Vzz_1e21_V_per_m2": 2.2, "asymmetry": 0.21, "Vzz_axis": "at 61° to its shortest bond (to O)", "isotope": "69Ga", "quadrupole_coupling_size_MHz": 9.09, "highest_NQR_line_MHz": 4.58}, "Rh": {"Vzz_1e21_V_per_m2": -0.26, "asymmetry": 0.16}, "O1": {"Vzz_1e21_V_per_m2": -4.88, "asymmetry": 0.27, "isotope": "17O", "quadrupole_coupling_size_MHz": 3.02, "highest_NQR_line_MHz": 0.893}, "O2": {"Vzz_1e21_V_per_m2": -4.68, "asymmetry": 0.26, "isotope": "17O", "quadrupole_coupling_size_MHz": 2.9, "highest_NQR_line_MHz": 0.859}}}, "structure": {"cell": {"a": 5.188, "b": 8.992, "c": 5.044, "beta": 110}, "sites": [["Li", "2a", 0, 0, 0], ["Li", "4g", 0, 0.3274, 0], ["Ga", "2d", 0, 0.5, 0.5], ["Rh", "4h", 0, 0.1666, 0.5], ["O", "4i", 0.2491, 0, 0.727], ["O", "8j", 0.2393, 0.3368, 0.7287]], "relaxed_in": "r²SCAN", "starting_structure": "a calculated one from the Alexandria database"}, "ground_state": {"method": "r²SCAN", "program": "dft", "energy_above_hull_meV_per_atom": 3, "magnetic_order": "none"}, "notes_on_the_results": {"notes": ["By Löwdin's projections, Ga's p orbital along the axis of Vzz holds 0.44 electrons, and the two across it 0.46 each on average. These counts move charge from anions to cations, so they compare only between sites with like neighbours, and to about 0.03 electron. In our tests an imbalance of under 0.2 electron followed the gradient poorly."]}, "run_times": {"this_property": ["r²SCAN single point with electric field gradients (12 atoms, 392 k-points): 12 s on 4 vCPUs (AMD EPYC).", "r²SCAN single point (12 atoms, 392 k-points): 21 s on 4 vCPUs (AMD EPYC).", "Together these used 2.2 vCPU-minutes."]}}